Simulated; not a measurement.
{"formula": "Ta3Se8Br6", "space_group": "P-1", "property": "relaxed structure and formation energy", "method": {"name": "r²SCAN+rVV10", "program": "dft", "known_error": "On crystals of molecules or chains in our tests, it missed measured formation enthalpies by 0.07 eV per atom and volumes by 3% on average. Its competing phases and elements may have used any of our builds. Put on one zero, their energies agreed within 0.13 meV per atom in nine of ten, but about one magnetic run in fifty ended in another state."}, "notes": ["The values with spin–orbit coupling rest on a further run, with no atom moved. All the others leave it out.", "The hull is built from a list of measured and predicted phases of these elements, in the same method. Most of those were relaxed by a learned potential and then loosely by DFT, which in a few left the potential's cell as it was.", "In our tests the cohesive energies of 22 transition metals missed by 0.4 eV per atom on average, and a compound carries its elements' errors in proportion.", "A label such as Ta1 counts that element's sites, in the structure's order.", "The formation energy is relative to bcc Ta, trigonal Se and solid Br₂.", "Our list of phases has no other structure of this formula, so none was compared."], "caution": "Some of these results are doubtful; see the notes after them.", "structure": {"cell": {"a": 7.203, "b": 11.216, "c": 12.872, "alpha": 70.66, "beta": 77.44, "gamma": 81.66}, "sites": [["Ta", "2i", 0.0015, 0.4987, 0.1258], ["Ta", "2i", 0.0013, 0.4985, 0.377], ["Ta", "2i", 0.4059, 0.0013, 0.7428], ["Se", "2i", 0.0084, 0.7011, 0.4395], ["Se", "2i", 0.0731, 0.3012, 0.0474], ["Se", "2i", 0.2251, 0.6179, 0.1824], ["Se", "2i", 0.2279, 0.6193, 0.6962], ["Se", "2i", 0.2608, 0.3941, 0.7419], ["Se", "2i", 0.2708, 0.3935, 0.256], ["Se", "2i", 0.2795, 0.5552, 0.4506], ["Se", "2i", 0.2934, 0.4571, 0.9757], ["Br", "2i", 0.1218, 0.106, 0.8433], ["Br", "2i", 0.181, 0.9261, 0.6563], ["Br", "2i", 0.3063, 0.1007, 0.3543], ["Br", "2i", 0.3689, 0.7976, 0.9037], ["Br", "2i", 0.3844, 0.9219, 0.1668], ["Br", "2i", 0.4373, 0.1952, 0.5717]], "relaxed_in": "r²SCAN+rVV10", "before_relaxation": {"source": "a calculated one from the Materials Project", "space_group": "P-1", "cell": {"a": 7.424, "b": 11.397, "c": 12.957, "alpha": 71.09, "beta": 79.16, "gamma": 82.69}, "sites": [["Ta", "2i", 0.0008, 0.4992, 0.1234], ["Ta", "2i", 0.0016, 0.4985, 0.3769], ["Ta", "2i", 0.3956, 0.0009, 0.7443], ["Se", "2i", 0.0077, 0.697, 0.4412], ["Se", "2i", 0.0658, 0.3042, 0.0481], ["Se", "2i", 0.2201, 0.6148, 0.1861], ["Se", "2i", 0.2216, 0.6161, 0.7022], ["Se", "2i", 0.25, 0.3957, 0.7453], ["Se", "2i", 0.2592, 0.3957, 0.2597], ["Se", "2i", 0.27, 0.5562, 0.4555], ["Se", "2i", 0.2849, 0.4543, 0.9815], ["Br", "2i", 0.1198, 0.1031, 0.8389], ["Br", "2i", 0.1814, 0.9249, 0.653], ["Br", "2i", 0.3258, 0.0962, 0.3478], ["Br", "2i", 0.3602, 0.8004, 0.9033], ["Br", "2i", 0.4042, 0.9206, 0.1623], ["Br", "2i", 0.4225, 0.1942, 0.5771]]}}, "values": {"formation_energy_eV_per_atom": -0.778, "energy_above_hull_meV_per_atom": 0, "cohesive_energy_eV_per_atom": 4.04, "band_gap_eV": 0.0, "states_at_fermi_level_per_eV_per_atom": 0.06, "unenhanced_sommerfeld_coefficient_mJ_per_K2_per_mol_of_atoms": 0.13, "density_g_per_cm3": 5.75, "volume_Å3_per_atom": 28.08, "magnetic_order": "none", "formation_energy_with_spin_orbit_eV_per_atom": -0.774, "band_gap_with_spin_orbit_eV": 0.0, "states_at_fermi_level_with_spin_orbit_per_eV_per_atom": 0.06, "dimensions_of_bonding": 1, "is_polar": false, "nearest_neighbours_Å": {"Se–Se": 2.35, "Ta–Br": 2.49, "Ta–Se": 2.59}, "neighbours": {"Ta1 and Ta2": "8 Se at 2.59 to 2.74 Å and 2 Ta at 3.17 to 3.23 Å", "Ta3": "6 Br (1 at 2.49, 1 at 2.51 and 4 at 2.53 Å) [TaBr₆ octahedron]", "Se1, Se2, Se3, Se4, Se5, Se6, Se7 and Se8": "1 Se at 2.35 to 2.38 Å and 2 Ta at 2.59 to 2.74 Å", "Br1, Br2, Br3, Br4, Br5 and Br6": "1 Ta at 2.49 to 2.53 Å"}, "lowest_mixture_of_other_formulas": [{"formula": "Ta2Se8Br", "space_group": "I422", "share_of_atoms": 0.647, "formation_energy_eV_per_atom": -0.614, "structure_is_by_analogy": true}, {"formula": "TaBr5", "space_group": "Pnma", "share_of_atoms": 0.353, "formation_energy_eV_per_atom": -1.05, "structure_is_from": "the Materials Project"}], "energy_above_that_mixture_meV_per_atom": -10}, "notes_on_the_results": {"notes": ["DFT reaches this structure both by itself and after a learned potential has taken the relaxation's first steps. No distortion of lower symmetry was looked for, except any that an order of spins or orbitals brings, so the crystal may be unstable against one.", "The states at the Fermi level are averaged over about 0.1 eV. Its bands overlap so little that this average may be what gives it most of them, so they and the Sommerfeld coefficient are only rough.", "Through their 8 Se, Ta1 and Ta2 each share faces with 2 Ta. Through its 6 Br, Ta3 shares no corner.", "The strongest bonds, judged by their lengths, form chains and separate TaBr₆ groups, and the shortest contact between those is Se–Br at 3.10 Å.", "The relaxed crystal is itself among the listed phases, one from the Materials Project, and the Materials Project or the COD lists a sample in its space group.", "No lower state came from starting with parallel or opposed spins. The first, coarse run had moments, which died in the relaxation.", "It has no gap, as the valence and conduction bands overlap, by at least 0.18 eV.", "With spin–orbit coupling it has no gap, as the valence and conduction bands overlap by at least 0.18 eV. Without it there is none, as they overlap by at least 0.18 eV. The two overlaps come from different k-points, so a change in them needn't all be the coupling's.", "Its bands, in r²SCAN+rVV10, touch or overlap only slightly, and that functional can close a real gap."]}, "run_times": {"relaxation_and_ground_state": ["The learned potential PET-MAD, first guess at the structure, which DFT may not use (34 atoms): 20 s on 4 vCPUs (AMD EPYC).", "r²SCAN+rVV10 single point, 15 runs: from 18 s (34 atoms, 45 k-points, light settings) to 70 s (34 atoms, 45 k-points, spin-polarised, light settings) on 16 vCPUs (AMD EPYC), summing to 9.8 min.", "r²SCAN+rVV10 relaxation, 6 runs (34 atoms): from 71 s (24 k-points, spin-polarised, 4 steps) to 4.8 min (45 k-points, spin-polarised, 14 steps) on 16 vCPUs (AMD EPYC), summing to 14 min.", "r²SCAN+rVV10 single point with band energies, 2 runs (34 atoms, 60 k-points): 36 s (bands at 14 k-points) and 2.2 min (bands at 184 k-points) on 16 vCPUs (AMD EPYC).", "r²SCAN+rVV10 single point with density of states (34 atoms, 24 k-points, 192-point k-mesh for the density of states): 51 s on 16 vCPUs (AMD EPYC).", "r²SCAN+rVV10+SOC single point with density of states (34 atoms, 24 k-points, 192-point k-mesh for the density of states): 3.6 min on 16 vCPUs (AMD EPYC).", "r²SCAN+rVV10+SOC single point with band energies (34 atoms, 24 k-points, bands at 12 k-points): 79 s on 16 vCPUs (AMD EPYC).", "Together these used 8.7 vCPU-hours."]}}